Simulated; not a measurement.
{"formula": "SrLaAgSi3", "space_group": "Fmmm", "property": "plasma frequency and Fermi velocity", "method": {"name": "r²SCAN", "program": "The DFT code and BoltzTraP2 26.3.1", "known_error": "In our tests on 28 metals, its plasma frequencies missed the measured ones by 13% in the median and were mostly too high, most of all in the magnets Fe and FeSn, at 1.7 and 2.6 times the measured."}, "notes": ["BoltzTraP2 interpolated the bands from 320 irreducible k-points. The sums over the Fermi surface are at 300 K, without spin–orbit coupling. The plasma frequency is Drude's, unscreened. All electrons are taken to have one mean free path λ, which isn't calculated. Correlations that make electrons heavier are left out."], "structure": {"cell": {"a": 8.408, "b": 9.014, "c": 14.655}, "sites": [["Sr", "8f", 0.25, 0.25, 0.25], ["La", "8h", 0, 0.2425, 0], ["Ag", "8i", 0, 0, 0.3319], ["Si", "8i", 0, 0, 0.1602], ["Si", "16n", 0.2459, 0, 0.0801]], "relaxed_in": "r²SCAN", "starting_structure": "a calculated one from the Open Quantum Materials Database"}, "values": {"plasma_frequency_eV": 2.84, "rms_fermi_velocity_1e5_m_per_s": 3.91, "resistivity_times_mean_free_path_1e-16_ohm_m2": 25.7, "lowest_plasma_frequency_eV": 2.07, "highest_plasma_frequency_eV": 3.26, "resistivity_times_mean_free_path_along_best_axis_1e-16_ohm_m2": 19.6, "resistivity_times_mean_free_path_along_worst_axis_1e-16_ohm_m2": 46.8}, "ground_state": {"method": "r²SCAN", "program": "dft", "energy_above_hull_meV_per_atom": 1, "magnetic_order": "none"}, "notes_on_the_results": {"notes": ["The plasma frequency is 3.26 eV along c, 3.05 along a and 2.07 along b, with a root mean square of 2.84. On their own k-mesh, these sums have 0.47 states per eV and atom at the Fermi level.", "The resistivity times λ is 19.6 × 10⁻¹⁶ Ω m² along c, 22.5 along a and 46.8 along b, with a harmonic mean of 25.7."]}, "run_times": {"this_property": ["r²SCAN single point with band energies, 5 runs (12 atoms, 189 k-points): from 10 s (bands at 62 k-points) to 38 s (bands at 320 k-points) on 16 vCPUs (AMD EPYC), summing to 2.0 min.", "BoltzTraP2, band interpolation and Boltzmann transport, 3 runs (12 atoms, 4 bands): from 3 s (62 irreducible k-points) to 3 s (320 irreducible k-points) on 4 vCPUs (AMD EPYC), summing to 9 s.", "Together these used 33 vCPU-minutes."]}}